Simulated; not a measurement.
{"material": "Hf₅Ga₃ on SiGe(110)", "family": "metallic compounds on silicon and germanium", "design": {"semiconductor": "SiGe", "face": "(110)", "contact": "Hf5Ga3"}, "name": "Hf₅Ga₃ on SiGe(110)", "semiconductor": "SiGe", "semiconductor_face": "(110)", "contact": "Hf5Ga3", "contact_structure": "relaxed from COD 1523286", "contact_space_group": "P6_3/mcm", "spin": "none, so any magnetic order is left out", "terminating_element": null, "segregated_element": null, "method": "Periodic cells of alternating semiconductor and contact, each with two interfaces and its own orientation of the contact, which takes the strain. The learned potential PET-MAD chose each cell's endings and arrangement. Our DFT code then relaxed all but the semiconductor's middle in r²SCAN (PAW, 480 eV). A barrier joins r²SCAN's Fermi level to the bulk's HSE06 band edges through the electrostatic potential in that middle, with spin–orbit coupling in the valence edge. It and the interface energy are means of the cell's two interfaces. The interface energy is against the bulk semiconductor and the strained contact, whose strain energy is the learned potential's, at the chemical potentials given, which are in the middle of any range that is left free, and against the pure element for any added atoms. That with no reservoir has each cell at the potentials that favour it least, of those that the two crystals allow. A relaxation has settled once its forces are under 0.12 eV/Å and the next step promises under 0.03 eV, or once they are under 0.35 eV/Å and two steps have gained under 0.03 eV.", "check_against_measurements": {"summary": "This method failed its comparison with measurements on such contacts. Against published barriers of 12 compound contacts on Si and Ge, half of them sputtered nitrides and most with one reading, it was 0.30 eV off (root mean square). The difference between two contacts was 0.36 eV off, which is worse than the 0.26 eV of predicting none, and had the right sign in only 7 of 18 pairs that differ by 0.2 eV or more. Three of the nitrides, including the worst miss, had an amorphous layer at the interface, which the calculation lacks, but it fails without them too. SiGe and interface energies are unchecked. So these values are this method's, and aren't known to be a real contact's.", "properties": {}}, "notes": ["every interface is clean and at 0 K; the search lets the outer 3 to 4 Å of each crystal mix, which for a reactive metal can take up most or all of the contact, as that may be only 11 Å thick", "the search is short and can miss the lowest arrangement, and the barriers have no image lowering or band bending", "the k-mesh is shifted to leave out the zone's centre, so states at a band's very edge aren't sampled; a negative barrier means that the Fermi level lies in the band, and its size is rough", "VASP supplied the band edges' small steps from the k-mesh to the true extrema, and the spin–orbit shift", "SiGe is an ordered crystal, which stands for the alloy with equal parts"], "caution": "Some of these results are doubtful; see the notes after them.", "electron_barrier_eV": 0.55, "hole_barrier_eV": 0.49, "hse06_band_gap_eV": 1.03, "interface_energy_J_per_m2": 0.53, "interface_energy_with_no_reservoir_J_per_m2": 1.07, "values_are": "means over the cells", "cells_without_a_result": 0, "barrier_standard_error_eV": 0.33, "barrier_standard_error_is": "from the difference between a cell's two interfaces", "chemical_potentials_against_the_elements_eV": {"Si": 0.01, "Ge": 0.01, "Hf": -0.41, "Ga": -0.69}, "cells": [{"contact_face": "(10-10)", "contact_strains_percent": [-1.5, -2.4], "area_angstrom2": 43.5, "formula": "Ga12Ge25Hf27Si25", "electron_barrier_eV": 0.55, "hole_barrier_eV": 0.49, "interface_energy_J_per_m2": 0.53, "rough_electron_barriers_at_the_semiconductors_upper_and_lower_faces_from_the_field_in_its_middle_eV": [0.88, 0.21], "depth_of_the_deepest_atom_whose_bonding_differs_from_the_bulks_angstrom": 5.7, "k_mesh": [6, 4, 1], "largest_force_eV_per_angstrom": 0.044, "relaxation_settled": true, "thickest_mixed_layer_angstrom": 3.3, "contact_atoms": 39, "contact_atoms_over_3.6_angstrom_from_the_semiconductors": 22, "structure_from_the_learned_potential": {"lattice_angstrom": [[0.0, 5.545, 0.0], [-7.841, 0.0, 0.0], [-1.026, -3.002, 39.842]], "species": ["Hf", "Hf", "Ga", "Ga", "Ga", "Ga", "Hf", "Hf", "Hf", "Hf", "Si", "Ge", "Ge", "Si", "Si", "Ge", "Si", "Hf", "Hf", "Si", "Ge", "Ge", "Si", "Si", "Ge", "Ge", "Si", "Si", "Ge", "Ge", "Si", "Si", "Ge", "Ge", "Si", "Si", "Ge", "Ge", "Si", "Si", "Ge", "Ge", "Si", "Si", "Ge", "Ge", "Si", "Si", "Ge", "Ge", "Ge", "Ge", "Si", "Si", "Ge", "Hf", "Si", "Ge", "Hf", "Si", "Ge", "Si", "Ge", "Hf", "Si", "Hf", "Hf", "Hf", "Ga", "Hf", "Ga", "Hf", "Hf", "Hf", "Hf", "Ga", "Ga", "Ga", "Ga", "Hf", "Hf", "Hf", "Hf", "Ga", "Ga", "Hf", "Hf", "Hf", "Hf"], "cartesian_positions_angstrom": [[-3.683, 4.322, -15.23], [-3.725, 1.55, -15.214], [-6.083, 2.95, -14.726], [-1.32, 5.765, -14.719], [-2.155, 2.929, -13.487], [-5.148, 5.65, -13.351], [-7.598, 1.581, -12.752], [-7.651, 4.364, -12.85], [-4.636, 2.827, -12.182], [-2.62, 5.712, -11.987], [-5.899, 6.05, -11.039], [-1.679, 2.88, -11.113], [-6.867, 3.385, -10.51], [-0.347, 5.646, -10.352], [-4.09, 1.393, -9.783], [-4.07, 4.283, -9.989], [-2.272, 2.698, -8.644], [-6.132, 5.379, -8.331], [-2.248, 5.509, -8.271], [-6.422, 2.518, -8.276], [-0.467, 3.566, -7.179], [-4.317, 3.423, -7.214], [-3.891, -0.072, -5.989], [0.048, 0.018, -5.895], [-5.731, 1.456, -5.924], [-1.77, 1.596, -6.014], [-1.96, 2.772, -3.921], [-5.881, 2.772, -3.921], [-3.921, 4.158, -3.921], [0.0, 4.158, -3.921], [0.0, 0.0, -1.96], [-3.921, 0.0, -1.96], [-1.96, 1.386, -1.96], [-5.881, 1.386, -1.96], [-5.881, 2.772, 0.0], [-1.96, 2.772, 0.0], [0.0, 4.158, 0.0], [-3.921, 4.158, 0.0], [-3.921, 0.0, 1.96], [0.0, 0.0, 1.96], [-5.881, 1.386, 1.96], [-1.96, 1.386, 1.96], [-1.96, 2.772, 3.921], [-5.881, 2.772, 3.921], [-3.921, 4.158, 3.921], [0.0, 4.158, 3.921], [0.017, 0.079, 5.771], [-3.936, -0.058, 5.978], [-1.997, 1.361, 5.838], [-5.85, 1.44, 5.986], [-7.97, 4.189, 7.629], [-3.894, 4.2, 8.058], [-1.978, 2.67, 7.847], [-5.929, 2.85, 8.047], [-0.893, 0.59, 8.979], [-7.678, 2.82, 10.154], [-1.746, 5.033, 10.884], [-4.954, 1.366, 10.602], [-4.767, 4.135, 10.716], [-7.129, 5.566, 11.035], [-2.381, 2.715, 11.215], [-6.335, 2.691, 12.576], [-3.348, 5.512, 12.74], [-0.867, 1.244, 12.95], [-0.679, 4.022, 13.523], [-5.897, 5.454, 13.521], [-3.831, 2.716, 13.609], [-6.606, 2.667, 15.29], [-1.676, 2.673, 15.384], [-2.866, 5.474, 15.362], [-7.848, 5.537, 15.425], [-3.774, 2.709, 17.041], [-5.695, 5.461, 17.013], [-0.821, 1.319, 17.696], [-0.82, 4.088, 17.663], [-6.267, 2.704, 18.064], [-3.216, 5.481, 18.085], [-7.121, 5.472, 19.586], [-2.354, 2.714, 19.599], [-4.744, 4.09, 19.999], [-4.745, 1.319, 20.0], [-7.697, 2.698, 20.623], [-1.779, 5.476, 20.614], [-3.908, 5.479, 22.311], [-5.558, 2.706, 22.318], [-6.792, 5.475, 22.351], [-2.664, 2.714, 22.358], [-7.682, 2.723, 24.058], [-1.734, 5.499, 23.988]]}, "structure_relaxed_in_r2scan": {"lattice_angstrom": [[0.0, 5.545, 0.0], [-7.841, 0.0, 0.0], [-1.147, -2.963, 39.907]], "species": ["Hf", "Hf", "Ga", "Ga", "Ga", "Ga", "Hf", "Hf", "Hf", "Hf", "Si", "Ge", "Ge", "Si", "Si", "Ge", "Si", "Hf", "Hf", "Si", "Ge", "Ge", "Si", "Si", "Ge", "Ge", "Si", "Si", "Ge", "Ge", "Si", "Si", "Ge", "Ge", "Si", "Si", "Ge", "Ge", "Si", "Si", "Ge", "Ge", "Si", "Si", "Ge", "Ge", "Si", "Si", "Ge", "Ge", "Ge", "Ge", "Si", "Si", "Ge", "Hf", "Si", "Ge", "Hf", "Si", "Ge", "Si", "Ge", "Hf", "Si", "Hf", "Hf", "Hf", "Ga", "Hf", "Ga", "Hf", "Hf", "Hf", "Hf", "Ga", "Ga", "Ga", "Ga", "Hf", "Hf", "Hf", "Hf", "Ga", "Ga", "Hf", "Hf", "Hf", "Hf"], "cartesian_positions_angstrom": [[-3.598, 4.338, -15.264], [-3.596, 1.569, -15.242], [-5.978, 2.946, -14.781], [-1.198, 5.744, -14.762], [-2.056, 2.998, -13.492], [-5.04, 5.702, -13.413], [-7.495, 1.583, -12.829], [-7.486, 4.371, -12.871], [-4.554, 2.878, -12.241], [-2.489, 5.745, -12.086], [-5.839, 5.952, -11.12], [-1.424, 2.881, -11.132], [-6.696, 3.35, -10.523], [-0.292, 5.675, -10.402], [-4.002, 1.41, -9.87], [-3.874, 4.337, -10.03], [-2.104, 2.749, -8.82], [-5.997, 5.444, -8.401], [-2.189, 5.571, -8.267], [-6.268, 2.59, -8.188], [-0.435, 3.497, -7.183], [-4.14, 3.433, -7.232], [-3.95, -0.05, -5.981], [-0.045, -0.016, -5.921], [-5.852, 1.393, -5.888], [-1.864, 1.606, -6.014], [-1.96, 2.772, -3.921], [-5.881, 2.772, -3.921], [-3.921, 4.158, -3.921], [0.0, 4.158, -3.921], [0.0, 0.0, -1.96], [-3.921, 0.0, -1.96], [-1.96, 1.386, -1.96], [-5.881, 1.386, -1.96], [-5.881, 2.772, 0.0], [-1.96, 2.772, 0.0], [0.0, 4.158, 0.0], [-3.921, 4.158, 0.0], [-3.921, 0.0, 1.96], [0.0, 0.0, 1.96], [-5.881, 1.386, 1.96], [-1.96, 1.386, 1.96], [-1.96, 2.772, 3.921], [-5.881, 2.772, 3.921], [-3.921, 4.158, 3.921], [0.0, 4.158, 3.921], [0.009, 0.015, 5.808], [-3.919, -0.066, 5.976], [-1.974, 1.364, 5.878], [-5.862, 1.384, 5.904], [-7.9, 4.151, 7.715], [-3.893, 4.22, 8.079], [-1.979, 2.68, 7.908], [-5.818, 2.746, 7.902], [-0.917, 0.561, 9.085], [-7.735, 2.864, 10.246], [-1.786, 5.01, 10.974], [-5.222, 1.558, 9.979], [-4.746, 4.377, 10.809], [-7.081, 5.703, 11.079], [-2.614, 2.686, 11.183], [-6.331, 2.842, 12.65], [-3.374, 5.767, 12.722], [-0.861, 1.395, 12.96], [-0.607, 4.147, 13.537], [-5.842, 5.567, 13.596], [-3.872, 2.902, 13.74], [-6.621, 2.759, 15.362], [-1.638, 2.738, 15.403], [-2.848, 5.566, 15.392], [-7.861, 5.645, 15.45], [-3.749, 2.806, 17.092], [-5.695, 5.546, 17.072], [-0.8, 1.402, 17.753], [-0.825, 4.172, 17.69], [-6.261, 2.795, 18.094], [-3.201, 5.561, 18.104], [-7.121, 5.529, 19.625], [-2.339, 2.78, 19.632], [-4.721, 4.164, 20.004], [-4.74, 1.389, 20.001], [-7.677, 2.771, 20.639], [-1.781, 5.547, 20.638], [-3.916, 5.541, 22.328], [-5.543, 2.773, 22.328], [-6.778, 5.538, 22.374], [-2.684, 2.775, 22.383], [-7.693, 2.763, 24.02], [-1.756, 5.549, 24.011]]}}], "notes_on_the_results": {"notes": ["in its cell the two crystals have mixed, so the interface isn't abrupt: the barrier there is that of the mixed layer found, and not of the contact's own crystal and face, and the interface energy includes the heat of that reaction, as far as this thin cell and short search let it go", "the search could add or remove atoms at the chemical potentials given, as if from a reservoir, and the interface energy includes what that gained; had the two crystals been their only source, with pure elements left over, the same cells would give 1.07 J/m², or less if those elements reacted in turn"]}, "run_times": ["structure search with the learned potential PET-MAD (89 atoms): 581 s on 16 vCPUs (AMD EPYC).", "r²SCAN relaxation in our DFT code (89 atoms): 120 s on 16 vCPUs (AMD EPYC).", "r²SCAN single point in our DFT code (89 atoms): 376 s on 16 vCPUs (AMD EPYC)."]}